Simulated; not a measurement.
{"formula": "Bi3SCl7", "space_group": "P3m1", "property": "one free layer's structure and bands, and the energy to peel it off the crystal", "method": {"name": "r²SCAN+rVV10, with HSE06 for the gap that is marked so", "program": "dft", "known_error": "In our tests its exfoliation energies lay within the wide scatter of measurements for three crystals and 35% under the one measurement for a fourth, the gaps of 11 monolayers were on average a fifth narrower than tunnelling spectra give on a substrate (which itself narrows them), and the ionisation energies of three dichalcogenides were within 0.15 eV of the usual values on a substrate, so that with the narrow gaps their affinities came out 0.4 to 0.6 eV too large, while wide-gap BN's ionisation energy was 1.5 eV too small. Those tests were all without HSE06."}, "notes": ["The layer is polar, so its ionisation energies and affinities are for its lower face and then its upper one, by the heights in its structure.", "The layer's other figures leave out spin–orbit coupling.", "The shortest contact between the crystal's layers is Cl–Cl.", "The layer was relaxed with about 14 Å of vacuum between its images, keeping its symmetry, and wasn't tested for distortions or unstable vibrations. Its cell is converged to about 0.3% by its stress, with any steps made between relaxations in fixed cells.", "The space group and the ground state are the bulk crystal's, as are the sizes of the errors in the later notes, though their warnings about the method hold for the layer too.", "The remaining notes are on the crystal's structure and ground state.", "Without spin–orbit coupling, the gap in r²SCAN+rVV10 of a compound of Pb, Bi or Po can be far wider than the real one, as it is in PbTe and Bi₂Te₃.", "With spin–orbit coupling a gap in r²SCAN+rVV10 is usually too narrow, so it needn't be nearer the real one than the gap without."], "caution": "Some of these results are doubtful; see the notes after them.", "values": {"exfoliation_energy_meV_per_Å2": 10.6, "exfoliation_energy_meV_per_atom": 53, "exfoliation_energy_from_a_better_stacking_meV_per_Å2": 11.0, "layer_band_gap_eV": 2.91, "layer_gap_is_direct": false, "layer_least_direct_gap_eV": 3.43, "layer_valence_top_at": "K", "layer_conduction_bottom_at": "Γ", "layer_band_gap_hse06_eV": 3.39, "layer_band_gap_with_spin_orbit_eV": 2.17, "layer_ionisation_energy_eV": [7.52, 7.59], "layer_electron_affinity_eV": [4.61, 4.68], "layer_step_in_vacuum_level_eV": 0.07, "layer_magnetic_order": "none", "layer_thickness_between_outermost_nuclei_Å": 3.22, "layer_strain_when_freed_percent": 0.0, "layer_spacing_in_the_crystal_Å": 5.98, "shortest_contact_between_layers_Å": 3.62}, "structure": {"free_layer": {"layer_group_in_its_standard_setting": "p3m1", "cell": {"a": 7.978, "b": 7.978, "gamma": 120.0}, "columns": ["element", "x", "y", "height_Å"], "atoms": [["Bi", 0.1711, 0.3421, -0.11], ["Bi", 0.1711, 0.8289, -0.11], ["Bi", 0.6579, 0.8289, -0.11], ["S", 0.3333, 0.6667, -1.609], ["Cl", 0.3259, 0.163, -1.592], ["Cl", 0.837, 0.163, -1.592], ["Cl", 0.837, 0.6741, -1.592], ["Cl", 0.0093, 0.5046, 1.441], ["Cl", 0.4954, 0.5046, 1.441], ["Cl", 0.4954, 0.9907, 1.441], ["Cl", 0.0, 0.0, 1.609]], "relaxed_in": "r²SCAN+rVV10"}, "bulk_crystal": {"cell": {"a": 7.978, "c": 5.975}, "sites": [["Bi", "3d", 0.1621, 0.8379, 0], ["S", "1a", 0, 0, 0.2503], ["Cl", "1b", "1/3", "2/3", 0.7167], ["Cl", "3d", 0.4981, 0.5019, 0.2451], ["Cl", "3d", 0.8371, 0.1629, 0.7396]], "relaxed_in": "r²SCAN+rVV10", "starting_structure": "a calculated one from the Alexandria database"}}, "ground_state": {"method": "r²SCAN+rVV10", "program": "dft", "energy_above_hull_meV_per_atom": 43, "magnetic_order": "none"}, "notes_on_the_results": {"notes": ["By an estimate from runs of rigid layers, the crystal would gain 0.4 meV/Å² by sliding its layers to another stacking.", "Where the edges lie is less sure than the gap, since other valleys may come close.", "In HSE06, by the DFT code, at the same positions and without spin–orbit coupling or a dipole correction, the layer's gap is 3.39 eV, indirect by 0.54 eV. The crystal's gap in HSE06 is 3.34 eV.", "In the DFT code's r²SCAN+rVV10, with no dipole correction, the layer's gap is 2.17 eV with spin–orbit coupling and 2.91 eV without."]}, "run_times": {"this_property": ["r²SCAN+rVV10 single point, 11 runs (11 atoms): from 10 s to 23 s (both of those: 45 k-points) on 4 vCPUs, summing to 2.6 min.", "r²SCAN+rVV10 relaxation in a fixed cell, 2 runs (11 atoms, 9 k-points, cell with vacuum, 5 steps): 23 to 25 s each on 4 vCPUs (AMD EPYC).", "r²SCAN+rVV10 single point with band energies, 6 runs (11 atoms, 9 k-points, cell with vacuum): from 13 s (bands at 38 k-points) to 51 s (bands at 54 k-points) on 16 vCPUs, summing to 2.1 min.", "HSE06 single point with band energies (11 atoms, 9 k-points, bands at 4 k-points, cell with vacuum): 30 s on 32 vCPUs (AMD EPYC).", "HSE06 single point with band energies (11 atoms, 36 k-points, bands at 1 k-point): 17 s on 16 vCPUs (AMD EPYC).", "r²SCAN+rVV10+SOC single point with band energies, 2 runs (11 atoms, 9 k-points, cell with vacuum): 17 s (bands at 11 k-points) and 36 s (with a search for the band edges over many further k-points) on 16 vCPUs.", "Together these used 82 vCPU-minutes."]}}